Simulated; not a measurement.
{"formula": "CdTcO4I", "space_group": "C2/m", "property": "effective masses", "method": {"name": "r²SCAN without spin–orbit coupling or phonons, as the bare bands' conductivity masses, averaged over each edge's carriers at 300 K", "program": "The DFT code and BoltzTraP2 26.3.1"}, "notes": ["A carrier's mass is the harmonic mean over directions.", "The distance to the next band is the least at one k-point, among the states within 0.1 eV of the edge.", "Spin–orbit coupling on its heavy atoms can change the masses markedly.", "Values are capped at 50 mₑ. A heavier mass is only rough, and the interpolation's noise can make it far too light.", "Coordinates of k are in the reciprocal axes of the conventional cell.", "The remaining notes are on the crystal's structure and ground state.", "The gap of an oxide of Zn, Cd, In or tetravalent Sn in r²SCAN is often half the real one."], "caution": "Some of these results are doubtful; see the notes after them.", "structure": {"cell": {"a": 9.894, "b": 7.362, "c": 10.096, "beta": 119.28}, "sites": [["Cd", "4i", 0.0325, 0, 0.2062], ["Tc", "4i", 0.2856, 0, 0.6547], ["O", "4i", 0.1297, 0, 0.686], ["O", "4i", 0.2213, 0, 0.463], ["O", "8j", 0.102, 0.3121, 0.2654], ["I", "4i", 0.2375, 0, 0.0832]], "relaxed_in": "r²SCAN", "starting_structure": "a calculated one from the Alexandria database"}, "values": {"electron_mass_mₑ": 5.2, "electron_masses_by_direction_mₑ": {"along b": 3.7, "at 6° from a": 5.0, "at 6° from the normal to the ab plane": 9.8}, "electron_density_of_states_mass_mₑ": 5.9, "effective_density_of_conduction_states_at_300_K_per_cm3": 3.6e+20, "conduction_bottom_at": "near k = (0.89, 0, −0.6)", "distance_to_the_next_conduction_band_eV": 0.03, "hole_mass_mₑ": 3.2, "hole_masses_by_direction_mₑ": {"along b": 1.4, "along a": 5.2, "normal to the ab plane": "over 50"}, "hole_density_of_states_mass_mₑ": 4.9, "effective_density_of_valence_states_at_300_K_per_cm3": 2.7e+20, "valence_top_at": "near k = (0.89, 0, −0.6)", "distance_to_the_next_valence_band_eV": 0.39}, "ground_state": {"method": "r²SCAN", "program": "dft", "energy_above_hull_meV_per_atom": 10, "magnetic_order": "none"}, "notes_on_the_results": {"notes": ["Holes, whose edge lies at a point near k = (0.89, 0, −0.6): 1.35 mₑ along b, 5.15 along a and 770 normal to the ab plane, with a harmonic mean of 3.21. Their density-of-states mass, with all bands and valleys, is 4.92 mₑ. At the edge's own wavevector, the next band lies 0.50 eV lower. Among the states within 0.1 eV of the edge, that vertical distance falls to about 0.39 eV."], "on_the_method": {"known_error": "We have no test on bands as narrow as its electrons' and holes', whose masses depend strongly on the functional, and whose real carriers often hop as small polarons."}}, "run_times": {"this_property": ["r²SCAN single point with band energies, 4 runs (14 atoms, 36 k-points): from 9 s (bands at 55 k-points) to 34 s (bands at 320 k-points) on 16 vCPUs (Intel Xeon), summing to 95 s.", "r²SCAN single point with band energies, 2 runs (14 atoms, 36 k-points): 16 s (bands at 1 k-point) and 17 s (bands at 19 k-points) on 4 vCPUs (Intel Xeon).", "BoltzTraP2, band interpolation and Boltzmann transport (14 atoms, 6 bands, 322 irreducible k-points): 7 s on 4 vCPUs (AMD EPYC).", "Together these used 28 vCPU-minutes."]}}